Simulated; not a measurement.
{"formula": "ScNi", "space_group": "Pm-3m", "property": "relaxed structure and ground state", "method": {"name": "r²SCANh", "program": "dft", "in_general": "The crystal is relaxed with density functional theory in a plane-wave PAW code, using r²SCANh, a hybrid of r²SCAN with a tenth of exact exchange, with spin. DFT starts from a learned potential's guess (PET-MAD or PET-OMat) where that lies near the starting structure, and from the starting structure too where the guess goes far. A few collinear magnetic orders are tried wherever a moment survives, and the relaxation keeps the starting symmetry unless such an order lowers it. All this is at 0 K, for perfectly ordered crystals, without zero-point energy, spin–orbit coupling, a Hubbard U or long-range dispersion forces. Here r²SCAN relaxes each crystal first and searches its magnetic orders. r²SCANh then relaxes it again on a coarser k-mesh, and its energy is corrected to the usual mesh by the change that r²SCAN shows between the two. That leaves an error of about 2 meV per atom in an insulator, and up to 20 in a metal. Where both functionals give a crystal no moments and a gap of over 0.15 eV, and r²SCAN shows that the coarser mesh displaces its structure, that is corrected in the same way.", "caveats": ["Elemental Ni's magnetic order and energy are in doubt, since its d orbitals have several states. In our tests in HSE06, a ferromagnet of lower symmetry lay 0.05 eV per atom below the cubic one that was compared."]}, "notes": ["r²SCANh began from r²SCAN's result, and ran on a coarser k-mesh. Its energy is corrected to the usual mesh by the change that r²SCAN shows between the two, which in a metal leaves it uncertain by 5 to 20 meV per atom.", "Elemental Ni's magnetic order and energy are in doubt, since its d orbitals have several states. In our tests in HSE06, a ferromagnet of lower symmetry lay 0.05 eV per atom below the cubic one that was compared."], "caution": "Some of these results are doubtful; see the notes after them.", "values": {"volume_Å3_per_atom": 15.51, "density_g_per_cm3": 5.55, "formation_energy_eV_per_atom": -0.458, "band_gap_eV": 0.0, "magnetic_order": "none"}, "structure": {"cell": {"a": 3.142}, "sites": [["Sc", "1a", 0, 0, 0], ["Ni", "1b", 0.5, 0.5, 0.5]], "relaxed_in": "r²SCANh", "starting_structure": "a measured one from the Crystallography Open Database", "before_relaxation": {"space_group": "Pm-3m", "cell": {"a": 3.171}, "sites": [["Sc", "1a", 0, 0, 0], ["Ni", "1b", 0.5, 0.5, 0.5]]}}, "measured": ["Measured at an unlisted temperature: a = 3.171 Å (Transactions of the Metallurgical Society of AIME 224, 1082, 1962; COD 1523178). The relaxed volume is 2.7% smaller."], "notes_on_the_results": {"notes": ["Relaxed ScNi: space group Pm-3m, 2 atoms in the primitive cell, 15.51 Å³ per atom, 5.55 g/cm³", "Neighbours: Sc has 8 Ni at 2.72 Å and 6 Sc at 3.14 Å. Ni has 8 Sc at 2.72 Å and 6 Ni at 3.14 Å.", "Formation energy: −0.458 eV per atom, from hcp Sc (space group P6_3/mmc, ferromagnetic in the lowest state that our search found in r²SCANh, unlike the real metal; the moments lower it by about 75 meV per atom) and ferromagnetic fcc Ni (space group Fm-3m).", "Magnetism: no moments. No lower state with moments came from a search in r²SCAN, or from a start with high spins in r²SCANh.", "A second start, with a U on the open shells, didn't converge in at least one of the states that were compared. So a lower state may have been missed, which can lie 0.2 eV per atom below this one.", "r²SCAN had relaxed the crystal to 15.57 Å³ per atom.", "Band gap (r²SCANh): none, so it is a metal."]}, "run_times": {"this_calculation": ["r²SCAN single point, 11 runs: from 1 s (2 atoms, 2,048 k-points, light settings) to 31 s (4 atoms, 1,024 k-points, spin-polarised, light settings) on 4 vCPUs, summing to 1.7 min.", "r²SCAN relaxation, 3 runs (2 atoms, 4 steps): from 14 s to 54 s (both of those: 2,916 k-points, spin-polarised) on 4 vCPUs, summing to 89 s.", "r²SCANh single point, 2 runs (2 atoms, 1,372 k-points): 16 s and 49 s (spin-polarised) on 16 vCPUs (AMD EPYC).", "r²SCANh single point, with its SCF unconverged, 2 runs (2 atoms, 1,372 k-points, spin-polarised): 19 to 36 s each on 16 vCPUs.", "r²SCANh relaxation (2 atoms, 1,372 k-points, 4 steps): 60 s on 16 vCPUs (AMD EPYC).", "Together these used 61 vCPU-minutes."]}}